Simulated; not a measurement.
{"formula": "Li6Gd2UN6", "space_group": "P-31m", "property": "electric field gradients and quadrupole couplings", "method": {"name": "r²SCAN", "program": "dft", "known_error": "In our tests on 74 crystals, none a known magnet or with a U, 83 quadrupole couplings lay typically 10% from the measured ones, but small ones can be far off, and in four salts with nearly degenerate d orbitals Fe's Mössbauer splittings were mostly 1.6 to 3 times too large."}, "notes": ["The gradients are for atoms at rest. Vzz is the tensor's principal value of largest size. A coupling is the size of eQVzz/h, for the isotope's tabulated quadrupole moment Q (Stone, IAEA, INDC(NDS)-0833, 2021).", "Spin–orbit coupling is left out, which can move the gradients at and beside Gd and U. In our tests it moved some heavy elements' by next to nothing, and Bi's in Bi₂Se₃ by over half.", "The gradient at Gd is less sure than the known error says: in our tests on three metals, Gd's was 0.4 to 1.6 times the measured one.", "The gradients are those of the magnetic state, whose order, uneven filling of the orbitals or slight distortion can give a site a gradient or an asymmetry that the structure's symmetry forbids. Where it makes a site's atoms differ, the largest is given. An NQR line leaves out the hyperfine field of that order, which would split it.", "The remaining notes are on the crystal's structure and ground state.", "In our tests against measurement, r²SCAN bound U₂N₃ too strongly, by 0.12 to 0.15 eV per atom, though it had UN's formation energy right.", "The gap in r²SCAN is typically 20 to 30% too narrow, by our tests.", "With spin–orbit coupling a gap in r²SCAN is usually too narrow, so it needn't be nearer the real one than the gap without.", "r²SCAN can choose the wrong magnetic order, or give one to a crystal that really has none."], "caution": "Some of these results are doubtful; see the notes after them.", "structure": {"cell": {"a": 6.059, "c": 5.453}, "sites": [["Li", "6k", 0.3248, 0, 0.3949], ["Gd", "2c", "1/3", "2/3", 0], ["U", "1a", 0, 0, 0], ["N", "6k", 0.3065, 0, 0.7737]], "relaxed_in": "r²SCAN", "starting_structure": "a calculated one, made by putting other elements into a structure from the Materials Project or the Crystallography Open Database and relaxing it with the learned potential PET-OMat"}, "values": {"sites": {"Li": {"Vzz_1e21_V_per_m2": -0.118, "asymmetry": 0.89, "isotope": "7Li", "quadrupole_coupling_size_MHz": 0.114, "highest_NQR_line_MHz": 0.064}, "Gd": {"Vzz_1e21_V_per_m2": 13.2, "asymmetry": 0.0, "isotope": "155Gd", "quadrupole_coupling_size_MHz": 404, "highest_NQR_line_MHz": 202}, "U": {"Vzz_1e21_V_per_m2": null}, "N": {"Vzz_1e21_V_per_m2": -0.73, "asymmetry": 0.74, "Vzz_axis": "at 62° to its shortest bond (to Li)", "isotope": "14N", "quadrupole_coupling_size_MHz": 0.363, "highest_NQR_line_MHz": 0.339}}}, "ground_state": {"method": "r²SCAN", "program": "dft", "energy_above_hull_meV_per_atom": 0, "magnetic_order": "antiferromagnetic", "kind_of_order_is_decided_in_this_method": false}, "notes_on_the_results": {"notes": ["In 10²¹ V/m², Vzz comes out as +18.0 (asymmetry 0.00) at U. That isn't given as a value, since the f shell may be partly filled, and this calculation can't be relied on for which of its orbitals are filled.", "By Löwdin's projections, N's p orbital along the axis of Vzz holds 1.46 electrons, and the two across it 1.44 each on average. These counts move charge from anions to cations, so they compare only between sites with like neighbours, and to about 0.03 electron. In our tests an imbalance of under 0.2 electron followed the gradient poorly.", "Where the asymmetry is near 1, Vzz's sign and axis say little.", "The remaining notes are on the crystal's structure and ground state.", "The magnetic order is undecided, since the lowest states are too close to rank with confidence.", "The gap depends on the order: in r²SCAN and on the same k-points, another state, with a net moment of 14.0 μB per formula unit, has a gap that is 0.13 eV narrower."]}, "run_times": {"this_property": ["r²SCAN single point with electric field gradients (30 atoms, 144 k-points, spin-polarised): 36 s on 16 vCPUs (Intel Xeon).", "r²SCAN single point (30 atoms, 144 k-points, spin-polarised): 27 s on 16 vCPUs (Intel Xeon).", "Together these used 17 vCPU-minutes."]}}